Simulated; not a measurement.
{"series": "H in the O vacancy + H on a nearby anion → the vacancy + H₂, in a cell of charge +2, at the vacancy that O122 leaves in a stack of amorphous HfO₂ on amorphous InGa₃Zn₂O₈, and in stacks made from the same glass, by the channel's share of In among In and Ga", "what_changes": "the channel's share of In among In and Ga, and with it the glass's own bonds and built-in field, as it rearranged when its cations were replaced. So a change between members is partly an accident of this small cell, and needn't have the sign of the mean over a film", "about": "These values are gathered from the members' own records, and the series may have further members that aren't given here. A pair of members is compared in the methods that have both. The methods disagree on it if two put it in opposite orders, each by more than any stated margin, and it's otherwise too close to tell if one is within that margin. Signs are counted likewise. A percentage is null where the mean size is within the margin. Agreement between methods doesn't show that they're right.", "quantities": [{"quantity": "the barrier from the start, in eV", "methods_and_checks": ["Plane-wave PAW DFT, with waves that fade out about a cutoff of 510 eV and end at 561, the one k-point (¼, ¼, ¼) and 0.01 eV of Gaussian smearing. A learned potential proposed each route, and r²SCAN and HSE06 each relaxed its ends and its elastic band, unless a member's note says otherwise. The other hybrids are single points on HSE06's path, and the other functionals on r²SCAN's. Each member has its own lowest route, so the partner atoms can differ, as well as what the series changes. A route has a start and an end. Each is this route's own local minimum, with the reactants or the products side by side, and their lowest form can lie well under it. Against 10 measured activation energies of H₂'s reaction with dangling bonds and of the H's loss, with zero-point terms, HSE06 was 0.35 eV off on average (16% of their size). That missed our marks, but beat predicting no change between like cases. The others' mean misses were: HISS 0.36 eV (17%), r²SCAN 0.39 eV (18%). At the Si and Ge of a channel, its barriers counted from H₂ in the gas were on average 0.33 eV too low (21%), and its energies to free an H atom 0.48 eV too high (18%). Some of the measured barriers count from H₂ dissolved in the oxide, which could move that first error by 0.1 eV (6%) either way. Those are all in Si, SiGe, SiC or SiO₂, and no other material's, passivant's or step's energy was checked."], "members": [{"member": "25%: a vacancy of O, with amorphous InGa₃Zn₂O₈", "note": "In HSE06 the program warned that an end may lie above its minimum, which would make the barrier from it too low. In HSE06 and r²SCAN an atom over 5 Å away moves by over 0.4 Å between the ends, so the energies may include a change in the stack itself. The two paths differ in whether Ga30–O83 changes, so some of the functionals' spread may come from that.", "HSE06": 2.38, "HISS": 2.53, "r²SCAN": 2.32}, {"member": "50%: a vacancy of O, with amorphous InGaZnO₄", "note": "In r²SCAN the end's H₂ is stretched, so it is bound to the site and not free. In r²SCAN the end lies under 0.03 eV below the top, and so is hardly a minimum. In r²SCAN another route's start, with the reactants placed otherwise, lies 0.36 eV under this one's, so the barrier from there is that much higher.", "r²SCAN": 1.18}, {"member": "75%: a vacancy of O, with amorphous In₃GaZn₂O₈", "note": "In HSE06 the program warned that an end may lie above its minimum, which would make the barrier from it too low. In HSE06 the end lies under 0.03 eV below the top, and so is hardly a minimum. In r²SCAN another route's end, with the products placed otherwise, lies 0.35 eV under this one's, so the barrier from there is that much higher. The two paths differ in whether In34–O209, In29–O209 and Zn48–O65 change, so some of the functionals' spread may come from that.", "HSE06": 1.5, "HISS": 1.47, "r²SCAN": 1.43}]}, {"quantity": "the reverse barrier, in eV", "methods_and_checks": ["Plane-wave PAW DFT, with waves that fade out about a cutoff of 510 eV and end at 561, the one k-point (¼, ¼, ¼) and 0.01 eV of Gaussian smearing. A learned potential proposed each route, and r²SCAN and HSE06 each relaxed its ends and its elastic band, unless a member's note says otherwise. The other hybrids are single points on HSE06's path, and the other functionals on r²SCAN's. Each member has its own lowest route, so the partner atoms can differ, as well as what the series changes. A route has a start and an end. Each is this route's own local minimum, with the reactants or the products side by side, and their lowest form can lie well under it. Against 10 measured activation energies of H₂'s reaction with dangling bonds and of the H's loss, with zero-point terms, HSE06 was 0.35 eV off on average (16% of their size). That missed our marks, but beat predicting no change between like cases. The others' mean misses were: HISS 0.36 eV (17%), r²SCAN 0.39 eV (18%). At the Si and Ge of a channel, its barriers counted from H₂ in the gas were on average 0.33 eV too low (21%), and its energies to free an H atom 0.48 eV too high (18%). Some of the measured barriers count from H₂ dissolved in the oxide, which could move that first error by 0.1 eV (6%) either way. Those are all in Si, SiGe, SiC or SiO₂, and no other material's, passivant's or step's energy was checked."], "members": [{"member": "25%: a vacancy of O, with amorphous InGa₃Zn₂O₈", "note": "In HSE06 the program warned that an end may lie above its minimum, which would make the barrier from it too low. In HSE06 and r²SCAN an atom over 5 Å away moves by over 0.4 Å between the ends, so the energies may include a change in the stack itself. The two paths differ in whether Ga30–O83 changes, so some of the functionals' spread may come from that.", "HSE06": 0.23, "HISS": 0.27, "r²SCAN": 0.31}, {"member": "50%: a vacancy of O, with amorphous InGaZnO₄", "note": "In r²SCAN the end's H₂ is stretched, so it is bound to the site and not free. In r²SCAN the end lies under 0.03 eV below the top, and so is hardly a minimum. In r²SCAN another route's start, with the reactants placed otherwise, lies 0.36 eV under this one's, so the barrier from there is that much higher.", "HSE06": 0.02, "HISS": 0.06, "r²SCAN": 0.01}, {"member": "75%: a vacancy of O, with amorphous In₃GaZn₂O₈", "note": "In HSE06 the program warned that an end may lie above its minimum, which would make the barrier from it too low. In HSE06 the end lies under 0.03 eV below the top, and so is hardly a minimum. In r²SCAN another route's end, with the products placed otherwise, lies 0.35 eV under this one's, so the barrier from there is that much higher. The two paths differ in whether In34–O209, In29–O209 and Zn48–O65 change, so some of the functionals' spread may come from that.", "HSE06": 0.02, "HISS": 0.02, "r²SCAN": 0.03}], "agreement": {"margin": 0.05, "all methods": {"on_each_member's_sign": {"agree": 1, "disagree": 0, "too_close_to_tell": 2}, "on_each_pair's_order": {"agree": 2, "disagree": 0, "too_close_to_tell": 1}}, "HISS against HSE06": {"on_each_member's_sign": {"agree": 1, "disagree": 0, "too_close_to_tell": 2}, "on_each_pair's_order": {"agree": 2, "disagree": 0, "too_close_to_tell": 1}, "mean_difference": 0.0267, "mean_absolute_difference_as_percent_of_the_mean_size": 29.6, "mean_absolute_difference_in_changes_between_members_as_percent_of_their_mean_size": 19.0}, "r²SCAN against HSE06": {"on_each_member's_sign": {"agree": 1, "disagree": 0, "too_close_to_tell": 2}, "on_each_pair's_order": {"agree": 2, "disagree": 0, "too_close_to_tell": 1}, "mean_difference": 0.0267, "mean_absolute_difference_as_percent_of_the_mean_size": 37.0, "mean_absolute_difference_in_changes_between_members_as_percent_of_their_mean_size": 42.9}}}, {"quantity": "the reaction energy, in eV", "methods_and_checks": ["Plane-wave PAW DFT, with waves that fade out about a cutoff of 510 eV and end at 561, the one k-point (¼, ¼, ¼) and 0.01 eV of Gaussian smearing. A learned potential proposed each route, and r²SCAN and HSE06 each relaxed its ends and its elastic band, unless a member's note says otherwise. The other hybrids are single points on HSE06's path, and the other functionals on r²SCAN's. Each member has its own lowest route, so the partner atoms can differ, as well as what the series changes. A route has a start and an end. Each is this route's own local minimum, with the reactants or the products side by side, and their lowest form can lie well under it. Against 10 measured activation energies of H₂'s reaction with dangling bonds and of the H's loss, with zero-point terms, HSE06 was 0.35 eV off on average (16% of their size). That missed our marks, but beat predicting no change between like cases. The others' mean misses were: HISS 0.36 eV (17%), r²SCAN 0.39 eV (18%). At the Si and Ge of a channel, its barriers counted from H₂ in the gas were on average 0.33 eV too low (21%), and its energies to free an H atom 0.48 eV too high (18%). Some of the measured barriers count from H₂ dissolved in the oxide, which could move that first error by 0.1 eV (6%) either way. Those are all in Si, SiGe, SiC or SiO₂, and no other material's, passivant's or step's energy was checked."], "members": [{"member": "25%: a vacancy of O, with amorphous InGa₃Zn₂O₈", "note": "In HSE06 the program warned that an end may lie above its minimum, which would make the barrier from it too low. In HSE06 and r²SCAN an atom over 5 Å away moves by over 0.4 Å between the ends, so the energies may include a change in the stack itself. The two paths differ in whether Ga30–O83 changes, so some of the functionals' spread may come from that.", "HSE06": 2.15, "HISS": 2.26, "r²SCAN": 2.01}, {"member": "50%: a vacancy of O, with amorphous InGaZnO₄", "note": "In r²SCAN the end's H₂ is stretched, so it is bound to the site and not free. In r²SCAN the end lies under 0.03 eV below the top, and so is hardly a minimum. In r²SCAN another route's start, with the reactants placed otherwise, lies 0.36 eV under this one's, so the barrier from there is that much higher.", "r²SCAN": 1.17}, {"member": "75%: a vacancy of O, with amorphous In₃GaZn₂O₈", "note": "In HSE06 the program warned that an end may lie above its minimum, which would make the barrier from it too low. In HSE06 the end lies under 0.03 eV below the top, and so is hardly a minimum. In r²SCAN another route's end, with the products placed otherwise, lies 0.35 eV under this one's, so the barrier from there is that much higher. The two paths differ in whether In34–O209, In29–O209 and Zn48–O65 change, so some of the functionals' spread may come from that.", "HSE06": 1.48, "HISS": 1.45, "r²SCAN": 1.39}]}]}